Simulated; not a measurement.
{"formula": "Sr6YCr(BO3)6", "space_group": "R-3", "property": "lattice thermal conductivity", "of": {"temperature_K": 600}, "method": {"name": "the phonons' Boltzmann equation with three-phonon, four-phonon and isotope scattering but none by spins, and wave-like tunnelling between branches, on forces from r²SCAN+U", "program": "The DFT code, phono3py 4.13 and FourPhonon 1.3, with our own scripts for the force constants", "known_error": "In our test of r²SCAN near 300 K on 7 crystals with such strongly damped phonons, it was typically a factor of 1.4 from the measured value, and mostly too low. None of those was a metal or a magnet, or held hydrogen."}, "notes": ["The crystal is taken as perfectly ordered, and any mixing of its elements on one kind of site, as in a solid solution, would usually lower the conductivity, and greatly if their masses differ widely.", "The conductivity is a mean over directions, for the perfect lattice as it is at 0 K, whether or not that survives to this temperature.", "The force constants were fitted to the forces in 48 randomly displaced supercells, with Born charges found by perturbation theory with PBEsol+U, on the crystal as relaxed in that, with a U of 2.8 eV on Cr.", "The forces are those of the ferromagnetic state that was calculated, at 0 K. Heat that the spins carry is left out, and so is their scattering of phonons. That scattering would lower the lattice's part, above all where the spins are disordered. In our test at 300 K, MnF₂, MnO and MnTe, and NiO and Fe₂O₃ with a U, came out at 0.7 to 1.4 times their measured conductivities, but Cr₂O₃ at 3.4 times.", "The strongest bonds set the cubic forces' share, which says little of a loosely held atom.", "The carriers' medians are weighted by the heat that each mode carries, and that of the free path needn't be the product of the other two. These medians follow whichever modes still carry the heat, so more scattering can raise them.", "Branches are counted from the lowest at each wavevector.", "The phonons' mesh has 135 wavevectors, and a listed mode's share of the heat is that of all its equivalent wavevectors together. The modes nearest Γ also stand for the longer waves that the mesh misses, so their shares, and those of the lowest frequencies, depend on the mesh.", "Tunnelling between branches is in the conductivity, and is left out of the shares of the heat and of the medians.", "The grains' walls are taken to scatter every phonon. The values by axis within one grain have the bulk crystal's tunnelling.", "An element's sites are numbered in the order in which the structure lists them.", "The heat capacity and the diffusivity too are the vibrations' alone.", "Wavevectors q are in the reciprocal axes of the conventional cell.", "The remaining notes are on the crystal's structure and ground state.", "In our tests on oxides, the gap in r²SCAN with a U missed measured ones by 0.5 eV on average, and was about as often too wide as too narrow.", "r²SCAN+U can choose the wrong magnetic order, or give one to a crystal that really has none."], "caution": "Some of these results are doubtful; see the notes after them.", "structure": {"cell": {"a": 12.194, "c": 9.141}, "sites": [["Sr", "18f", 0.0426, 0.4716, 0.3049], ["Y", "3a", 0, 0, 0], ["Cr", "3b", 0, 0, 0.5], ["B", "18f", 0.057, 0.1923, 0.2414], ["O", "18f", 0.0071, 0.2632, 0.1908], ["O", "18f", 0.0326, 0.8715, 0.1509], ["O", "18f", 0.0432, 0.157, 0.3874]], "relaxed_in": "r²SCAN+U (U = 1 eV on Cr)", "starting_structure": "a calculated one from the Materials Cloud three-dimensional crystals database, as copied in the data set Massive Atomic Diversity"}, "values": {"conductivity_W_per_m_K": 1.4, "conductivity_by_axis_W_per_m_K": {"a": 1.3, "b": 1.3, "c": 1.5}, "isotopically_pure_conductivity_W_per_m_K": 1.4, "conductivity_in_100_nm_grains_W_per_m_K": 1.3, "conductivity_by_axis_within_one_100_nm_grain_W_per_m_K": {"a": 1.2, "b": 1.2, "c": 1.4}, "frequency_below_which_heat_is_carried_in_100_nm_grains_cm-1": {"50%": 57, "90%": 184}, "percent_of_heat_by_the_lowest_three_branches_in_100_nm_grains": 78, "lattice_thermal_diffusivity_mm2_per_s": 0.47, "isochoric_heat_capacity_MJ_per_m3_K": 2.92, "heat_carriers": {"median_free_path_nm": 11, "median_speed_km_per_s": 3.0, "median_lifetime_ps": 2.7, "percent_of_heat_capacity_that_carries_half_the_heat": 0.43}, "frequency_below_which_heat_is_carried_cm-1": {"50%": 55, "90%": 157}, "percent_of_heat_by_frequency_cm-1": {"0 to 50": 47, "50 to 100": 35, "100 to 150": 7, "150 to 200": 3, "200 to 250": 2, "250 to 300": 2, "over 300": 5}, "percent_of_heat_by_branch": {"1": 32, "2": 31, "3": 17, "4": 1, "5": 0, "6": 0, "7 to 96": 18}, "modes_that_carry_the_most_heat": [{"branch": 1, "at": "q = (1/3, 0, 0)", "equivalent_wavevectors": 6, "frequency_cm-1": 32, "speed_km_per_s": 3.0, "lifetime_ps": 7.3, "percent_of_heat": 7.3}, {"branch": 2, "at": "q = (0, 1/3, 1/5)", "equivalent_wavevectors": 6, "frequency_cm-1": 43, "speed_km_per_s": 3.1, "lifetime_ps": 8.5, "percent_of_heat": 7.2}, {"branch": 3, "at": "q = (1/3, 0, 0)", "equivalent_wavevectors": 6, "frequency_cm-1": 58, "speed_km_per_s": 5.0, "lifetime_ps": 2.4, "percent_of_heat": 6.7}, {"branch": 2, "at": "q = (1/3, 0, 0)", "equivalent_wavevectors": 6, "frequency_cm-1": 37, "speed_km_per_s": 3.4, "lifetime_ps": 5.1, "percent_of_heat": 6.5}, {"branch": 1, "at": "q = (0, 1/3, 1/5)", "equivalent_wavevectors": 6, "frequency_cm-1": 40, "speed_km_per_s": 3.1, "lifetime_ps": 7.5, "percent_of_heat": 6.2}, {"branch": 2, "at": "q = (1/3, 0, 1/5)", "equivalent_wavevectors": 6, "frequency_cm-1": 43, "speed_km_per_s": 3.1, "lifetime_ps": 6.0, "percent_of_heat": 5.1}, {"branch": 3, "at": "q = (0, 0, 1/5)", "equivalent_wavevectors": 2, "frequency_cm-1": 49, "speed_km_per_s": 6.3, "lifetime_ps": 4.6, "percent_of_heat": 4.5}, {"branch": 1, "at": "q = (1/3, 0, 1/5)", "equivalent_wavevectors": 6, "frequency_cm-1": 42, "speed_km_per_s": 3.3, "lifetime_ps": 3.5, "percent_of_heat": 3.2}], "heat_capacity_weighted_anharmonic_linewidth_percent_of_frequency": 5.0, "cubic_forces_at_classical_thermal_displacements_percent_of_harmonic": 19, "four_phonon_percent_of_heat_carrying_phonons_scattering": 14, "tunnelling_percent_of_conductivity": 38}, "ground_state": {"method": "r²SCAN+U", "program": "dft", "energy_above_hull_meV_per_atom": 0, "magnetic_order": "ferromagnetic", "kind_of_order_is_decided_in_this_method": false}, "notes_on_the_results": {"notes": ["The conductivity would be 12% higher without four-phonon scattering, and unchanged in the relaxation-time approximation.", "Our own correction for the longest sound waves, which phono3py's mesh samples poorly, gives 13% of the conductivity.", "Tunnelling isn't calculated again for the mean values without four-phonon scattering, with one isotope of each element and in grains, but is held at 0.53 W/(m K).", "By the fitted force constants, the lowest optical mode at Γ is 96 cm⁻¹, moving the atoms mostly perpendicular to c, with 87% of its kinetic energy on Sr and 11% on O; and the lowest mode of the waves that double the cell, at q = (1/2, 0, 1/2), is 67 cm⁻¹, with 70% of its kinetic energy on Sr and 20% on O (11% on O3).", "At 600 K its phonons are strongly damped. Heat then also shifts their frequencies, which is left out, and can change the value by a third or more.", "A separate calculation of its harmonic spectrum, by frozen waves, found no imaginary mode at its own wavevectors.", "The remaining notes are on the crystal's structure and ground state.", "The magnetic order is undecided, since the lowest states are too close to rank with confidence. The spins lie 7.7 Å or more apart and hardly couple, so they would be paramagnetic at all but the lowest temperatures."]}, "run_times": {"this_property": ["Drawing of randomly displaced supercells: 3 s on 4 vCPUs (AMD EPYC).", "r²SCAN+U single point, 52 runs (spin-polarised): from 14 s (96 atoms, 2 k-points) to 2.2 min (160 atoms, 2×2×2 k-mesh) on 16 vCPUs, summing to 35 min.", "PBEsol+U single point (32 atoms, 3×3×3 k-mesh, spin-polarised): 15 s on 4 vCPUs (AMD EPYC).", "PBEsol+U single point (32 atoms, 100 k-points, spin-polarised): 14 s on 16 vCPUs (AMD EPYC).", "PBEsol+U relaxation (32 atoms, 3×3×3 k-mesh, spin-polarised, 7 steps): 12 s on 16 vCPUs (AMD EPYC).", "PBEsol+U single point with band energies, 4 runs (32 atoms, 100 k-points, spin-polarised): from 15 s (bands at 7 k-points) to 26 s (bands at 52 k-points) on 16 vCPUs (AMD EPYC), summing to 77 s.", "PBEsol+U DFPT permittivity and Born charges with their ground state (32 atoms, 3×3×3 k-mesh, 4×4×4 k-mesh for the field's response in a reduced basis, spin-polarised): 3.3 min on 16 vCPUs (AMD EPYC).", "phono3py and FourPhonon, phonon Boltzmann transport with three-phonon scattering and randomly sampled four-phonon processes, after a fit of force constants to given forces (32 atoms, 135 three-phonon q-points): 4.9 min on 16 vCPUs (Intel Xeon).", "Together these used 12 vCPU-hours."]}}